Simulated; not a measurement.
{"formula": "CuAu2Zn3", "space_group": "Cmmm", "property": "orbital make-up of the electronic states", "method": {"name": "r²SCAN, with Löwdin's projections of the states", "program": "our DFT code", "known_error": "In our tests on 61 crystals, our DFT code and VASP agreed within 0.05 eV on a centre and 1 point on a share nine times in ten, but another choice of orbitals often changes a share by 10 to 60% of itself, and typically moves a centre by 0.1 eV, or by 0.3 for an early metal's d and 0.7 for a metal's p."}, "notes": ["Our DFT code projects the states on free atoms' orbitals, made orthogonal by Löwdin's method, and our own script averages over energy, so counts and shares are approximate.", "A shell's centre is the mean energy of the middle 80% of its filled states, over all its element's atoms, and its marks are the means around their 10% and 90% points. Its count includes its share of the bonds, so a formally empty shell has one too.", "In our tests against measurement (in arXiv:1505.05245 and arXiv:2007.11150), r²SCAN put the d states of Zn and Cd 1.6 to 3.2 eV too high.", "Energies are from the Fermi level, and states are counted down to −12 eV, or −17 for Zn 3d. A shell may have gaps between its marks, so its centre is a mean and needn't be a level. Weight in a distant band can pull a mark far out, and the centre too.", "Densities of states are of both spins, and are converged to about 5%, except beside narrow peaks and in dips. Those at the Fermi level are averaged over about 0.1 eV, so beside a steep edge they take in its tail.", "These states are calculated without spin–orbit coupling, which would split Au 5d."], "caution": "Some of these results are doubtful; see the notes after them.", "structure": {"cell": {"a": 4.058, "b": 12.234, "c": 3.54}, "sites": [["Cu", "2a", 0, 0, 0], ["Au", "4i", 0, 0.3381, 0], ["Zn", "2c", 0.5, 0, 0.5], ["Zn", "4j", 0, 0.1589, 0.5]], "relaxed_in": "r²SCAN", "starting_structure": "a calculated one from the Alexandria database"}, "values": {"filled_shells": {"Cu 3d": {"electrons_per_atom": 9.8, "centre_eV": -3.16, "lower_mark_eV": -4.4, "upper_mark_eV": -2.5}, "Au 5d": {"electrons_per_atom": 9.8, "centre_eV": -5.32, "lower_mark_eV": -7.4, "upper_mark_eV": -3.7}, "Zn 3d": {"electrons_per_atom": 10.0, "centre_eV": -7.9, "lower_mark_eV": -8.4, "upper_mark_eV": -6.9}}, "states_at_the_fermi_level_per_eV_per_atom": 0.24, "mean_states_per_eV_per_atom_in_ranges_from_the_fermi_level": {"−1.5 to 0 eV": 0.29, "−0.3 to 0 eV": 0.25, "0 to 0.3 eV": 0.23, "0 to 1.5 eV": 0.22}, "shares_at_the_fermi_level_percent": {"Au 5d": 8, "Cu 3d": 5, "Zn 3d": 1, "the rest": 86}, "states_at_the_fermi_level_per_eV_per_atom_of_its_element": {"Cu 3d": 0.072, "Au 5d": 0.056, "Zn 3d": 0.005}}, "ground_state": {"method": "r²SCAN", "program": "our DFT code", "energy_above_hull_meV_per_atom": 16, "magnetic_order": "none"}, "notes_on_the_results": {"notes": ["Within 1.5 eV of the Fermi level the density of states, per eV and atom and averaged over about 0.1 eV, is highest (0.35) at the lower end of that range. Within 1.5 eV of the Fermi level it is lowest (0.20) at +1.05 eV.", "The rest of the states lies in shells that aren't named, such as most elements' outer s, or in no orbital, as between the atoms. At the Fermi level it is so large that the named shells are a poor description. Most metals' empty p shells aren't projected on, so their neighbours' counts and shares take in part of that weight."]}, "run_times": {"this_property": ["Our DFT code, r²SCAN single point with density of states (6 atoms, 810 k-points, 5,491-point k-mesh for the density of states): 22 s on 16 vCPUs (AMD EPYC)."]}}